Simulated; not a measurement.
{"formula": "LaCuO2", "space_group": "P6_3/mmc", "property": "orbital make-up of the electronic states", "method": {"name": "r²SCAN, with Löwdin's projections of the states", "program": "our DFT code", "known_error": "In our tests on 61 crystals, our DFT code and VASP agreed within 0.05 eV on a centre and 1 point on a share nine times in ten, but another choice of orbitals often changes a share by 10 to 60% of itself, and typically moves a centre by 0.1 eV, or by 0.3 for an early metal's d and 0.7 for a metal's p."}, "notes": ["Our DFT code projects the states on free atoms' orbitals, made orthogonal by Löwdin's method, and our own script averages over energy, so counts and shares are approximate.", "A shell's centre is the mean energy of the middle 80% of its filled states, over all its element's atoms, and its marks are the means around their 10% and 90% points. Its count includes its share of the bonds, so a formally empty shell has one too.", "What a shell has below the lowest energy that is counted, as in the 2s bands of N, O and F, is left out, so its count can be short.", "Energies are from the valence-band top, and states are counted down to −12 eV. A shell may have gaps between its marks, so its centre is a mean and needn't be a level. Weight in a distant band can pull a mark far out, and the centre too.", "The shares of the highest filled and the lowest empty state are means over any states that are degenerate with them. Those within 0.3 eV can differ, since a flatter band nearby can outweigh that state.", "The rest of the states lies in shells that aren't named, such as most elements' outer s, or in no orbital, as between the atoms. Most metals' empty p shells aren't projected on, so their neighbours' counts and shares take in part of that weight.", "The d shell of La is wide enough to take in part of the neighbours' states, so its weight in the filled states can be too high.", "The f shell of La is empty in the free atom, so its count is mixed in from other states, and its weight in the filled states depends much on the projection.", "r²SCAN puts the empty f levels of La too low, so their share of the lowest empty states can be too high.", "The remaining notes are on the crystal's structure and ground state.", "r²SCAN binds monovalent Cu in oxides too weakly against divalent Cu and the metal, by about 0.1 eV for each Cu atom in our test against measurement. So it makes Cu₂O unstable against CuO and Cu, though the real one is stable.", "r²SCAN puts Cu's and Ag's filled d levels too high, so such a compound's gap is typically 0.8 to 1.5 eV too narrow, and can close."], "structure": {"cell": {"a": 3.851, "c": 11.267}, "sites": [["La", "2a", 0, 0, 0], ["Cu", "2c", "1/3", "2/3", 0.25], ["O", "4f", "1/3", "2/3", 0.0907]], "relaxed_in": "r²SCAN", "starting_structure": "a calculated one from the Open Quantum Materials Database"}, "values": {"filled_shells": {"La 5d": {"electrons_per_atom": 1.2, "centre_eV": -3.12, "lower_mark_eV": -4.6, "upper_mark_eV": -0.5}, "La 4f": {"electrons_per_atom": 0.2, "centre_eV": -2.06, "lower_mark_eV": -3.8, "upper_mark_eV": -0.1}, "Cu 3d": {"electrons_per_atom": 9.5, "centre_eV": -1.04, "lower_mark_eV": -3.4, "upper_mark_eV": -0.2}, "O 2p": {"electrons_per_atom": 4.9, "centre_eV": -3.07, "lower_mark_eV": -4.6, "upper_mark_eV": -0.9}}, "shares_within_0.3_eV_of_the_valence_band_top_percent": {"Cu 3d": 64, "O 2p": 28, "La 5d": 2, "La 4f": 2, "the rest": 4}, "shares_within_0.3_eV_of_the_conduction_band_bottom_percent": {"La 5d": 54, "O 2p": 8, "La 4f": 4, "Cu 3d": 3, "the rest": 30}, "shares_of_the_highest_filled_state_percent": {"Cu 3d": 59, "O 2p": 35, "La 4f": 4, "the rest": 2}, "shares_of_the_lowest_empty_state_percent": {"La 5d": 57, "O 2p": 11, "Cu 3d": 1, "the rest": 30}}, "ground_state": {"method": "r²SCAN", "program": "our DFT code", "energy_above_hull_meV_per_atom": 19, "magnetic_order": "none"}, "run_times": {"this_property": ["Our DFT code, r²SCAN single point with density of states (8 atoms, 192 k-points, 1,445-point k-mesh for the density of states): 8 s on 16 vCPUs (AMD EPYC)."]}}